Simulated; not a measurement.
{"formula": "KLuS2", "space_group": "R-3m", "property": "large polarons", "method": {"name": "r²SCAN, by Fröhlich's model and Feynman's solution of it, from the band masses, the Born charges and the vibrations at Γ", "program": "dft", "known_error": "In our tests on six simple semiconductors and halides, the electrons' coupling lay within 20% of the value that follows from measurements in five (listed by Devreese, arXiv:cond-mat/0004497) and was half of it in CuCl (whose measured phonon we took from memory), and holes, edges of d or f bands and compounds of Pb, Bi or Po weren't tested."}, "notes": ["Masses are in electron masses, at the polar phonons' energy from each band edge, and α is the Fröhlich coupling. The model leaves out short-range forces, which can trap a carrier whatever its α.", "Here k is in the reciprocal vectors of the cell that is given.", "The remaining notes are on the crystal's structure and ground state.", "The gap in r²SCAN is typically 20 to 30% too narrow, by our tests."], "values": {"electron_frohlich_coupling": 1.92, "electron_polaron_binding_meV": 70, "electron_polaron_mass_m_e": 0.81, "hole_frohlich_coupling": 2.21, "hole_polaron_binding_meV": 81, "hole_polaron_mass_m_e": 1.3, "mean_longitudinal_polar_phonon_meV": 36}, "structure": {"cell": {"a": 3.952, "c": 21.904}, "sites": [["K", "3a", 0, 0, 0], ["Lu", "3b", 0, 0, 0.5], ["S", "6c", 0, 0, 0.2331]], "relaxed_in": "r²SCAN", "starting_structure": "a measured one from the Crystallography Open Database"}, "ground_state": {"method": "r²SCAN", "program": "dft", "energy_above_hull_meV_per_atom": 0, "magnetic_order": "none"}, "notes_on_the_results": {"notes": ["ε∞ is 4.53 and ε₀ is 10.9, and 1/ε∞ − 1/ε₀, as a mean over directions, is 0.128. The longitudinal polar modes that screen most lie between 30 and 37 meV.", "Electrons, at the zone-boundary point k = (0, 0.5, 1): the conductivity mass is 0.52, and α uses ⟨√m⟩² = 0.59. Summed over the polar modes, α is 1.92, and with a mean phonon of 36 meV the length √(ħ/2mω) is 13.4 Å. The polaron is bound by 70.5 meV, and its mass is 0.81. With the band's anisotropy, the coupling is taken to add to the polaron's mass as α = 2.23 would in a round band. By direction and band, the masses run from about 0.30 to 1.8 or more, so one mass stands for them only roughly.", "Holes, at Γ: the conductivity mass is 0.74, and α uses ⟨√m⟩² = 0.78, over 2 bands. Summed over the polar modes, α is 2.21, and with a mean phonon of 36 meV the length √(ħ/2mω) is 11.7 Å. The polaron is bound by 81.0 meV, and its mass is 1.3. With the band's anisotropy, the coupling is taken to add to the polaron's mass as α = 2.60 would in a round band. The bands' mixing, which is left out, would make the polaron heavier. By direction and band, the masses run from about 0.25 to 2.6 or more, so one mass stands for them only roughly."]}, "run_times": {"this_property": ["r²SCAN DFPT Γ-point phonons, permittivity and Born charges with their ground state (4 atoms, 108 k-points, further k-points of its own for the field's response): 29 s on 4 vCPUs (AMD EPYC).", "r²SCAN single point with band energies, 2 runs (4 atoms, 108 k-points): 7 s (bands at 56 k-points) and 9 s (bands at 98 k-points) on 4 vCPUs (AMD EPYC).", "Together these used 3.0 vCPU-minutes."]}}